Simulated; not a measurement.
{"case": "In in place of Si at the interface of CoSi(001) on Si(001)", "method": "The results below are calculated by density functional theory, and not measured. Each follows the name of its functional. The learned potential PET-MAD relaxed 288 starting structures. From its lowest and displacements of the best, r²SCAN in our DFT code (PAW, 500 eV, Gaussian smearing of 0.1 eV) relaxed 28 to 0.02 eV/Å on a shifted 3×3 k-mesh, and gave the listed sites' values on 5×5. The slab has a dipole correction. Its two ends are held, at the distance that PET-MAD's relaxation or else the clean cell gave, unless r²SCAN's stress across it was over 0.3 GPa and so reset that. HSE06, also in our DFT code, ran on the whole cell at r²SCAN's structures. Its value is its difference from r²SCAN on 3×3, added to r²SCAN's. Taking that on 2×2 instead moves the energies and shifts that are given by up to 0.03 eV. For 3 of HSE06's sites our DFT code warned that a state with a gap or unpaired electrons might lie lower, which wasn't pursued. Band edges are the bulk crystal's in the same functional, placed in the cell by the potential at its atoms. For the lower density, only each region's lowest site, and any undistorted rival of a distorted one, were relaxed again by r²SCAN in a wider cell, with spin where they had it and values on 3×3. The meshes leave a change of under about 0.03 eV between the densities unresolved. A site has spin only where a moment is given. Nothing has spin–orbit coupling.", "check_against_measurements": "This method failed its check against measurements: r²SCAN missed 14 segregation and partition energies at silicides and germanides by 0.46 eV (root mean square), against 0.28 eV for guessing zero, though nearly all of those rest on one study each and about half weren't at equilibrium. Its shifts at the lowest site missed 22 measured changes in the effective barrier, mostly at unknown densities of dopant, by 0.26 eV, against 0.29 eV for guessing no change, and had the right sign for only 11 of the 15 that were 0.1 eV or more. No measurement tested the segregation energy from the semiconductor's interior, which site is lowest, the barriers themselves, or any value in HSE06 or at the lower density.", "numerical_checks": "In 24 cases at contacts, r²SCAN single points in VASP came within 0.08 eV of our DFT code's for one segregation energy each and any shift, and a finer k-mesh moved those by up to 0.04 eV. A longer search found no lower site for that energy but for a form of Se in Si that only a dense sheet can take. A slab thinner by a fifth moved four dopants' energies at one contact by up to 0.07 eV from the semiconductor's interior and 0.13 eV from the metal's.", "limits": "This is one ordered interface at 0 K, with one dopant atom in each cell. It has no steps, dislocations, vacancies, clusters or second phases, which can dominate a real sample, and nothing tests whether so much of the dopant would dissolve.", "interface": "Calculated figures here are r²SCAN's, unless another method is named. CoSi (FeSi type, space group P2_13, with a = 4.38 Å before straining) is laid with its (001) face on Si(001), and its [1 0 0] direction along the semiconductor's [3 1 0]. The semiconductor has r²SCAN's own lattice, and the contact is strained to fit it, by −1.8% both along that direction and across it. That leaves it under a mean compression of 5.9 GPa, which a relaxed film lacks. That stress raises a dopant's energy inside the contact by about 0.18 eV for each 5 Å³ that it adds, and does the opposite for one that shrinks the crystal. This orientation was picked because it fits a small cell, and needn't be the one in which a real film grows. The Si ends in a plane of 5 Si, with 1 bond between those atoms. The next plane has 4 Si and 3 Co, and the one over it 4 Si and 3 Co. The bonds from the semiconductor to the contact, up to 1.2 times the sum of the covalent radii, are 7 Si–Co of 2.18 to 2.45 Å and 5 Si–Si of 2.25 to 2.57 Å. The contact lacks 1 Co, whose site 1.7 Å over the boundary is empty. The slab has 29 Å of the semiconductor under 15 Å of the contact. The contact's far face is held on the strained crystal's sites, and is bare. The clean slab is calculated without spin, though r²SCAN would give that face, and more weakly the interface, moments of up to 1.0 μB an atom. Hydrogen closes every bond of the semiconductor's far face. The learned potential PET-MAD searched over where each crystal ends and how the two lie, with single atoms of Co and Si added or removed, and r²SCAN relaxed 10 of its lowest structures. The lowest of those was taken. Short anneals with that potential then found no lower arrangement of the same atoms. The search may have missed a lower structure, and kept only abrupt ones, so any mixing or further reaction of the two crystals is left out. The structure wasn't compared with a measured one.", "definitions": "The segregation energy is that of the cell with In on the lowest site found at the interface, less that with it on the lowest found in one side's interior, both in place of Si. It is negative where the dopant prefers the interface, which reaches from about 3.8 Å under the boundary to 4.6 Å over it. The boundary is the height at which Si, below, meets CoSi. The energies in sites count from that lowest site at the interface. Every cell is neutral and has one dopant, so in an interior too the dopants form a sheet. Its carriers can pass to the other side, 1 to 2 nm away, so that reference isn't a bulk crystal's at a set Fermi level. The shift is the doped cell's barrier for electrons less the clean cell's, from the electrostatic potential at the deep atoms of each side, so that it includes any band bending in the first 1 to 2 nm. The barrier for holes changes by as much the other way. A barrier lies between the Fermi level and a band edge of bulk Si, and is negative where the Fermi level is in that band. In was also tried in place of Co or as an interstitial, with DFT only where the potential put that near the lowest. Sites that replace different atoms are compared at the chemical potentials that the crystals Si and CoSi set.", "warnings": ["Some of these results are doubtful; see the notes after them."], "dopant_density_in_1e14_per_cm2": 1.35, "segregation_energy_eV": {"from the interior of Si": {"r2SCAN": -1.57, "HSE06": -1.8}, "from the interior of CoSi": {"r2SCAN": -3.13, "HSE06": -3.13}}, "electron_barrier_shift_eV": {"r2SCAN": 0.19, "HSE06": 0.26}, "lowest_site_at_the_interface": {"relaxed_in": "r2SCAN", "place": "the second atomic layer of Si", "sort": "in place of Si", "height_over_the_boundary_A": -2.0, "neighbours": "4 Si at 2.56 to 2.83 Å and 1 Co at 2.69 Å", "replaces_atom": 95}, "partition_energy_eV": {"inside CoSi less inside Si": {"r2SCAN": 1.56, "HSE06": 1.33}}, "barriers_eV": {"r2SCAN": {"clean": {"for electrons": 0.5, "for holes": 0.27}, "doped": {"for electrons": 0.69, "for holes": 0.08}}, "HSE06": {"clean": {"for electrons": 0.7, "for holes": 0.45}, "doped": {"for electrons": 0.96, "for holes": 0.19}}}, "at_a_lower_density_in_r2SCAN": {"dopant_density_in_1e14_per_cm2": 0.67, "segregation_energy_eV": {"from the interior of Si": -1.56, "from the interior of CoSi": -3.12}, "electron_barrier_shift_eV": 0.1, "neighbours_at_the_interface": "4 Si at 2.55 to 2.81 Å and 1 Co at 2.67 Å"}, "sites": [{"relaxed_in": "r2SCAN", "place": "the interior of Si", "sort": "in place of Si", "height_over_the_boundary_A": -15.8, "neighbours": "4 Si at 2.53 Å", "replaces_atom": 53, "counts_as_the_interface": false, "energy_eV": {"r2SCAN": 1.57, "HSE06": 1.8}, "raises_the_upper_ends_levels_against_the_lowers_by_eV": {"r2SCAN": -0.28}}, {"relaxed_in": "r2SCAN", "place": "the sixth atomic layer of Si", "sort": "in place of Si", "height_over_the_boundary_A": -7.6, "neighbours": "4 Si at 2.53 Å", "replaces_atom": 115, "counts_as_the_interface": false, "energy_eV": {"r2SCAN": 1.43}, "raises_the_upper_ends_levels_against_the_lowers_by_eV": {"r2SCAN": -0.25}}, {"relaxed_in": "r2SCAN", "place": "the third atomic layer of Si", "sort": "in place of Si", "height_over_the_boundary_A": -3.4, "neighbours": "4 Si at 2.51 to 2.56 Å", "replaces_atom": 100, "counts_as_the_interface": true, "energy_eV": {"r2SCAN": 0.99, "HSE06": 1.13}, "electron_barrier_shift_eV": {"r2SCAN": 0.24, "HSE06": 0.39}}, {"relaxed_in": "r2SCAN", "place": "the second atomic layer of Si", "sort": "in place of Si", "height_over_the_boundary_A": -2.1, "neighbours": "5 Si at 2.52 to 2.98 Å", "replaces_atom": 107, "counts_as_the_interface": true, "energy_eV": {"r2SCAN": 0.41}, "electron_barrier_shift_eV": {"r2SCAN": 0.12}}, {"relaxed_in": "r2SCAN", "place": "the second atomic layer of Si", "sort": "in place of Si", "height_over_the_boundary_A": -2.0, "neighbours": "4 Si at 2.56 to 2.83 Å and 1 Co at 2.69 Å", "replaces_atom": 95, "counts_as_the_interface": true, "energy_eV": {"r2SCAN": 0.0, "HSE06": 0.0}, "electron_barrier_shift_eV": {"r2SCAN": 0.19, "HSE06": 0.26}}, {"relaxed_in": "r2SCAN", "place": "the first atomic layer of Si", "sort": "in place of Si", "height_over_the_boundary_A": -0.9, "neighbours": "3 Si at 2.54 to 2.74 Å and 2 Co at 2.66 to 2.71 Å", "replaces_atom": 96, "counts_as_the_interface": true, "energy_eV": {"r2SCAN": 0.36}, "electron_barrier_shift_eV": {"r2SCAN": 0.09}}, {"relaxed_in": "r2SCAN", "place": "the first atomic layer of Si", "sort": "in place of Si", "height_over_the_boundary_A": -0.8, "neighbours": "4 Si at 2.49 to 2.67 Å and 2 Co at 2.66 to 3.10 Å", "replaces_atom": 102, "moved_off_that_site_A": 0.4, "counts_as_the_interface": true, "energy_eV": {"r2SCAN": 0.54}, "electron_barrier_shift_eV": {"r2SCAN": -0.08}}, {"relaxed_in": "r2SCAN", "place": "the interior of CoSi", "sort": "in place of Si", "height_over_the_boundary_A": 7.5, "neighbours": "7 Co at 2.41 to 2.55 Å and 6 Si at 2.69 to 2.77 Å", "replaces_atom": 184, "counts_as_the_interface": false, "energy_eV": {"r2SCAN": 3.13, "HSE06": 3.13}}], "change_in_an_electrons_potential_energy": {"about": "In r²SCAN, with the dopant on that lowest site: the median over the other atoms in slices of 4 Å, against the deep atoms of Si.", "height_over_the_boundary_A": [-29, -27, -23, -18, -14, -10, -6, -2, 2, 6, 10, 14], "eV": [0.0, 0.0, 0.0, 0.0, 0.0, 0.0, 0.01, -0.06, -0.17, -0.18, -0.19, -0.19]}, "structures": {"about": "Cartesian positions in Å, both relaxed in r²SCAN. The doped one has the lowest site at the interface, and began from PET-MAD's relaxed structure. Atoms count from 1.", "cell": [[3.8496, 7.6993, 0.0], [-7.6993, 3.8496, 0.0], [0.0, 0.0, 58.6923]], "boundary_z": 37.16, "held_atoms": [1, 2, 9, 10, 17, 18, 25, 26, 33, 34, 41, 42, 43, 44, 45, 46, 47, 48, 49, 50, 178, 179, 180, 182, 194, 195, 196, 198, 210, 211, 212, 214, 226, 227, 228, 230], "clean": ["Si -3.829 6.080 7.873", "Si -1.905 1.882 9.159", "Si -1.904 3.811 10.519", "Si -7.679 3.849 11.878", "Si 0.021 1.924 13.240", "Si -1.904 9.620 14.601", "Si -5.753 3.846 15.962", "Si 0.022 7.696 17.323", "Si -3.830 9.929 7.874", "Si -1.904 5.732 9.159", "Si -1.904 7.661 10.519", "Si 0.021 3.849 11.879", "Si 0.021 5.774 13.240", "Si -5.753 5.771 14.601", "Si -5.753 7.696 15.962", "Si -3.828 3.846 17.324", "Si 0.020 2.230 7.873", "Si -1.905 9.581 9.159", "Si -5.754 3.811 10.518", "Si 0.021 7.698 11.879", "Si -3.829 1.924 13.240", "Si 1.946 5.771 14.601", "Si 1.946 7.696 15.962", "Si -3.829 7.696 17.323", "Si 0.021 6.080 7.873", "Si -5.754 5.732 9.159", "Si -5.754 7.661 10.519", "Si -3.829 3.849 11.879", "Si -3.829 5.774 13.240", "Si -1.904 1.921 14.601", "Si -1.904 3.846 15.962", "Si -7.678 3.846 17.323", "Si -3.830 2.230 7.874", "Si 1.945 5.731 9.159", "Si 1.945 7.661 10.518", "Si -3.829 7.698 11.879", "Si -3.829 9.623 13.239", "Si -1.904 5.771 14.601", "Si -1.904 7.696 15.962", "Si 0.021 3.846 17.323", "H -3.826 7.553 7.669", "H -3.830 5.512 6.500", "H -3.831 11.402 7.671", "H -3.829 9.362 6.501", "H 0.020 1.664 6.500", "H 0.020 3.703 7.671", "H 0.021 7.553 7.670", "H 0.020 5.512 6.501", "H -3.832 3.703 7.672", "H 0.020 9.363 6.501", "Si -3.828 1.921 18.685", "Si 1.947 5.771 20.046", "Si 1.946 7.696 21.409", "Si -3.828 7.695 22.769", "Si -3.828 9.619 24.131", "Si -1.904 5.769 25.495", "Si -1.896 7.696 26.853", "Si 0.022 3.841 28.216", "Si -3.829 5.772 18.684", "Si -1.903 1.921 20.047", "Si -1.903 3.847 21.406", "Si -7.677 3.845 22.770", "Si 0.023 1.923 24.127", "Si -1.901 9.620 25.490", "Si -5.760 3.848 26.849", "Si 0.030 7.693 28.215", "Si -3.828 9.621 18.685", "Si -1.903 5.772 20.045", "Si -1.903 7.696 21.408", "Si 0.022 3.848 22.767", "Si 0.021 5.770 24.132", "Si -5.754 5.773 25.491", "Si -5.749 7.695 26.856", "Si -3.837 3.843 28.205", "Si 0.021 1.922 18.685", "Si -1.903 9.620 20.046", "Si -5.753 3.846 21.407", "Si 0.021 7.695 22.770", "Si -3.828 1.923 24.127", "Si 1.947 5.770 25.493", "Si 1.947 7.700 26.847", "Si -3.818 7.703 28.214", "Si 0.022 5.771 18.685", "Si -5.753 5.771 20.046", "Si -5.752 7.696 21.407", "Si -3.828 3.848 22.767", "Si -3.828 5.770 24.131", "Si -1.903 1.923 25.485", "Si -1.904 3.841 26.854", "Si -7.685 3.850 28.214", "Si 0.037 5.765 29.576", "Si -5.725 5.769 30.919", "Si -5.728 7.651 32.331", "Si -3.755 3.859 33.682", "Si -3.792 5.690 35.198", "Si -1.944 1.487 36.476", "Si 0.002 9.621 29.571", "Si 1.949 5.749 30.962", "Si 1.902 7.710 32.267", "Si -3.838 7.621 33.759", "Si -3.823 9.678 34.870", "Si -1.711 5.568 36.480", "Si -3.810 5.770 29.559", "Si -1.923 1.934 30.922", "Si -1.865 3.855 32.295", "Si 0.017 0.043 33.549", "Si 0.028 1.855 35.079", "Si -1.949 10.173 36.168", "Si -3.838 9.629 29.580", "Si -1.887 5.770 30.927", "Si -1.968 7.688 32.290", "Si 0.049 3.785 33.686", "Si 0.029 5.771 34.926", "Si -5.797 4.877 36.425", "Si 0.023 1.919 29.582", "Si -1.923 9.628 30.945", "Si -5.700 3.867 32.291", "Si -0.055 7.716 33.617", "Si -3.817 1.930 35.003", "Si 1.966 6.255 36.094", "Co -3.832 5.383 37.632", "Co -3.439 4.027 40.076", "Si -3.963 3.160 38.072", "Si -1.637 4.432 38.571", "Si -1.385 10.235 40.223", "Co 0.557 9.239 41.066", "Co -3.681 5.507 42.386", "Co -5.770 4.152 43.321", "Si -3.857 3.250 42.433", "Si -5.412 4.900 41.013", "Si -1.705 4.574 43.246", "Co 0.460 2.083 40.098", "Co -1.904 2.204 38.768", "Si 0.053 1.230 38.068", "Si -5.483 6.405 38.768", "Si 2.504 8.209 40.227", "Co -3.295 11.165 41.134", "Co 0.163 3.585 42.372", "Co -1.927 2.234 43.304", "Si -0.019 1.337 42.443", "Si -1.570 3.022 40.986", "Si -5.553 6.489 43.258", "Co -1.801 9.410 38.209", "Co -1.541 7.832 40.181", "Co -3.883 7.968 38.936", "Si -1.975 7.296 37.899", "Si 0.173 8.391 38.738", "Si -3.247 6.234 40.152", "Co -1.379 5.354 41.065", "Co -1.764 9.378 42.384", "Co -3.851 8.003 43.318", "Si -1.946 7.094 42.431", "Si -3.505 8.777 41.060", "Si 0.209 8.432 43.248", "Co 2.091 7.487 37.998", "Co 2.332 5.929 40.223", "Co -0.019 6.004 38.900", "Si 1.916 5.112 38.070", "Si -3.643 10.364 38.839", "Si 0.586 4.335 40.214", "Co -5.215 7.259 41.098", "Co 2.079 7.446 42.384", "Co -0.003 6.079 43.305", "Si 1.910 5.168 42.444", "Si 0.335 6.871 41.021", "Si -3.636 10.350 43.280", "Co -3.446 3.994 44.604", "Si -1.346 10.110 44.659", "Co 0.562 9.206 45.533", "Co -3.684 5.516 46.835", "Co -3.450 3.989 49.058", "Co -5.773 4.162 47.757", "Si -3.866 3.248 46.883", "Si -5.429 4.934 45.490", "Si -1.706 4.576 47.707", "Si -1.355 10.111 49.108", "Co 0.557 9.191 49.954", "Co -3.693 5.511 51.265", "Co -5.783 4.149 52.192", "Si -3.873 3.242 51.314", "Si -5.441 4.929 49.966", "Si -1.716 4.569 52.143", "Co 0.398 2.072 44.608", "Si 2.499 8.188 44.657", "Co -3.289 11.131 45.537", "Co 0.164 3.591 46.835", "Co 0.400 2.064 49.058", "Co -1.924 2.237 47.756", "Si -0.018 1.324 46.885", "Si -1.579 3.009 45.485", "Si -5.556 6.501 47.708", "Si 2.494 8.187 49.108", "Co -3.292 11.116 49.954", "Co 0.156 3.586 51.265", "Co -1.933 2.224 52.192", "Si -0.023 1.317 51.314", "Si -1.592 3.004 49.966", "Si -5.565 6.494 52.143", "Co -1.525 7.842 44.607", "Si -3.271 6.260 44.659", "Co -1.362 5.352 45.532", "Co -1.760 9.365 46.833", "Co -1.524 7.838 49.057", "Co -3.848 8.011 47.756", "Si -1.941 7.096 46.882", "Si -3.505 8.782 45.490", "Si 0.219 8.425 47.707", "Si -3.280 6.262 49.108", "Co -1.368 5.342 49.954", "Co -1.769 9.360 51.265", "Co -3.858 7.999 52.192", "Si -1.948 7.091 51.314", "Si -3.516 8.778 49.966", "Si 0.209 8.419 52.143", "Co 2.320 5.916 44.613", "Si 0.576 4.338 44.659", "Co -5.214 7.277 45.536", "Co 2.088 7.441 46.833", "Co 2.325 5.914 49.057", "Co 0.001 6.087 47.756", "Si 1.907 5.172 46.884", "Si 0.344 6.859 45.483", "Si -3.631 10.350 47.708", "Si 0.570 4.337 49.108", "Co -5.217 7.267 49.954", "Co 2.081 7.435 51.265", "Co -0.008 6.074 52.192", "Si 1.902 5.167 51.314", "Si 0.333 6.853 49.966", "Si -3.640 10.344 52.143"], "doped": ["Si -3.829 6.080 7.757", "Si -1.905 1.882 9.042", "Si -1.898 3.813 10.402", "Si -7.670 3.858 11.762", "Si 0.034 1.935 13.124", "Si -1.889 9.637 14.485", "Si -5.733 3.865 15.847", "Si 0.044 7.721 17.208", "Si -3.830 9.929 7.757", "Si -1.904 5.732 9.042", "Si -1.898 7.663 10.403", "Si 0.029 3.858 11.763", "Si 0.034 5.785 13.124", "Si -5.738 5.788 14.485", "Si -5.733 7.715 15.847", "Si -3.806 3.871 17.209", "Si 0.020 2.230 7.757", "Si -1.905 9.581 9.043", "Si -5.747 3.813 10.402", "Si 0.029 7.708 11.763", "Si -3.815 1.935 13.124", "Si 1.961 5.788 14.485", "Si 1.967 7.714 15.847", "Si -3.806 7.720 17.208", "Si 0.021 6.080 7.757", "Si -5.754 5.732 9.042", "Si -5.747 7.662 10.403", "Si -3.821 3.858 11.762", "Si -3.815 5.785 13.124", "Si -1.889 1.938 14.485", "Si -1.883 3.865 15.847", "Si -7.656 3.871 17.209", "Si -3.830 2.230 7.757", "Si 1.945 5.731 9.043", "Si 1.952 7.663 10.402", "Si -3.821 7.707 11.763", "Si -3.815 9.635 13.124", "Si -1.889 5.788 14.485", "Si -1.883 7.714 15.847", "Si 0.043 3.871 17.208", "H -3.826 7.553 7.552", "H -3.830 5.512 6.384", "H -3.831 11.402 7.555", "H -3.829 9.362 6.384", "H 0.020 1.664 6.383", "H 0.020 3.703 7.555", "H 0.021 7.553 7.554", "H 0.020 5.512 6.384", "H -3.832 3.703 7.555", "H 0.020 9.363 6.384", "Si -3.801 1.948 18.570", "Si 1.976 5.803 19.931", "Si 1.982 7.730 21.292", "Si -3.791 7.735 22.657", "Si -3.787 9.661 24.018", "Si -1.857 5.820 25.380", "Si -1.852 7.750 26.739", "Si 0.074 3.896 28.116", "Si -3.801 5.798 18.570", "Si -1.874 1.954 19.932", "Si -1.868 3.882 21.293", "Si -7.641 3.885 22.655", "Si 0.063 1.965 24.014", "Si -1.856 9.668 25.373", "Si -5.706 3.894 26.734", "Si 0.074 7.754 28.100", "Si -3.800 9.647 18.570", "Si -1.874 5.804 19.931", "Si -1.868 7.730 21.295", "Si 0.058 3.888 22.654", "Si 0.065 5.814 24.018", "Si -5.713 5.820 25.378", "Si -5.704 7.742 26.747", "Si -3.777 3.909 28.088", "Si 0.049 1.948 18.570", "Si -1.874 9.653 19.932", "Si -5.718 3.881 21.293", "Si 0.060 7.736 22.655", "Si -3.784 1.965 24.013", "Si 1.991 5.817 25.383", "Si 1.995 7.750 26.737", "Si -3.773 7.755 28.104", "Si 0.049 5.798 18.570", "Si -5.724 5.804 19.932", "Si -5.718 7.730 21.294", "Si -3.791 3.888 22.654", "Si -3.786 5.812 24.020", "Si -1.859 1.972 25.375", "Si -1.847 3.896 26.741", "Si -7.629 3.898 28.097", "Si 0.079 5.833 29.468", "Si -5.660 5.834 30.825", "Si -5.688 7.741 32.218", "Si -3.686 3.814 33.526", "In -3.676 5.842 35.123", "Si -1.906 1.505 36.442", "Si 0.071 9.692 29.446", "Si 1.986 5.829 30.854", "Si 1.956 7.779 32.195", "Si -3.759 7.862 33.557", "Si -3.759 9.828 34.771", "Si -1.362 5.534 36.720", "Si -3.752 5.829 29.458", "Si -1.853 1.976 30.801", "Si -1.791 3.878 32.180", "Si 0.085 0.179 33.469", "Si 0.116 1.934 35.056", "Si -1.904 10.204 36.138", "Si -3.795 9.682 29.468", "Si -1.833 5.826 30.838", "Si -1.881 7.789 32.151", "Si 0.105 3.834 33.614", "Si 0.072 5.814 34.852", "Si -5.804 4.892 36.531", "Si 0.093 1.961 29.472", "Si -1.859 9.706 30.800", "Si -5.643 3.917 32.181", "Si -0.012 7.769 33.555", "Si -3.775 1.968 34.947", "Si 2.025 6.274 36.027", "Co -3.757 5.376 37.768", "Co -3.467 3.986 40.130", "Si -3.949 3.150 38.083", "Si -1.681 4.384 38.699", "Si -1.405 10.212 40.212", "Co 0.542 9.217 41.068", "Co -3.691 5.495 42.385", "Co -5.783 4.138 43.326", "Si -3.872 3.233 42.438", "Si -5.429 4.882 41.023", "Si -1.717 4.561 43.247", "Co 0.449 2.067 40.106", "Co -1.916 2.171 38.785", "Si 0.047 1.220 38.066", "Si -5.489 6.387 38.779", "Si 2.494 8.184 40.218", "Co -3.312 11.144 41.128", "Co 0.152 3.569 42.373", "Co -1.938 2.217 43.310", "Si -0.030 1.316 42.444", "Si -1.579 2.987 41.005", "Si -5.562 6.475 43.257", "Co -1.807 9.411 38.182", "Co -1.549 7.825 40.169", "Co -3.911 7.968 38.934", "Si -2.040 7.310 37.882", "Si 0.156 8.368 38.700", "Si -3.252 6.212 40.132", "Co -1.386 5.333 41.064", "Co -1.779 9.360 42.377", "Co -3.862 7.990 43.315", "Si -1.958 7.081 42.423", "Si -3.523 8.765 41.049", "Si 0.198 8.415 43.244", "Co 2.093 7.484 37.973", "Co 2.298 5.912 40.195", "Co -0.037 5.952 38.850", "Si 1.911 5.119 38.007", "Si -3.658 10.346 38.829", "Si 0.576 4.316 40.215", "Co -5.227 7.243 41.097", "Co 2.064 7.426 42.378", "Co -0.014 6.064 43.304", "Si 1.897 5.155 42.436", "Si 0.319 6.857 41.004", "Si -3.648 10.335 43.276", "Co -3.455 3.981 44.606", "Si -1.355 10.095 44.658", "Co 0.553 9.194 45.533", "Co -3.691 5.508 46.834", "Co -3.453 3.984 49.057", "Co -5.778 4.155 47.758", "Si -3.872 3.239 46.883", "Si -5.436 4.923 45.491", "Si -1.711 4.569 47.706", "Si -1.358 10.106 49.108", "Co 0.555 9.189 49.954", "Co -3.693 5.511 51.265", "Co -5.783 4.149 52.192", "Si -3.873 3.242 51.314", "Si -5.443 4.926 49.966", "Si -1.716 4.569 52.143", "Co 0.389 2.059 44.609", "Si 2.490 8.173 44.656", "Co -3.298 11.119 45.537", "Co 0.157 3.583 46.836", "Co 0.397 2.059 49.058", "Co -1.929 2.231 47.757", "Si -0.023 1.315 46.884", "Si -1.586 2.998 45.486", "Si -5.560 6.494 47.708", "Si 2.491 8.182 49.108", "Co -3.295 11.113 49.954", "Co 0.156 3.586 51.265", "Co -1.933 2.225 52.192", "Si -0.023 1.317 51.314", "Si -1.593 3.001 49.966", "Si -5.565 6.494 52.143", "Co -1.534 7.830 44.605", "Si -3.280 6.248 44.656", "Co -1.370 5.342 45.532", "Co -1.766 9.356 46.833", "Co -1.528 7.833 49.056", "Co -3.853 8.005 47.757", "Si -1.947 7.088 46.881", "Si -3.512 8.771 45.487", "Si 0.215 8.418 47.706", "Si -3.283 6.257 49.108", "Co -1.370 5.339 49.954", "Co -1.769 9.360 51.265", "Co -3.858 7.999 52.192", "Si -1.948 7.091 51.314", "Si -3.518 8.775 49.966", "Si 0.209 8.419 52.143", "Co 2.311 5.903 44.611", "Si 0.568 4.326 44.658", "Co -5.222 7.266 45.536", "Co 2.082 7.432 46.834", "Co 2.322 5.909 49.057", "Co -0.004 6.080 47.756", "Si 1.902 5.164 46.882", "Si 0.337 6.848 45.481", "Si -3.635 10.343 47.707", "Si 0.567 4.332 49.108", "Co -5.219 7.264 49.954", "Co 2.081 7.435 51.265", "Co -0.008 6.074 52.192", "Si 1.902 5.167 51.314", "Si 0.331 6.850 49.966", "Si -3.640 10.344 52.143"]}, "notes_on_the_results": {"warnings": ["On some of the other sites r²SCAN's Fermi level reaches a band edge, which limits their shifts.", "In r²SCAN the fit leaves CoSi under a mean pressure of 5.9 GPa, which can move a misfitting dopant's energy there by tenths of an eV from a relaxed film's.", "In r²SCAN a site about halfway to the interior of Si differs from the like site there by −0.14 eV, so that reference depends on its depth or its neighbours."]}, "run_times": ["r²SCAN relaxation in our DFT code, 29 runs (230 to 231 atoms): 362 to 1,119 s each on 16 vCPUs (AMD EPYC).", "search of the dopant's sites with the learned potential PET-MAD (230 atoms): 886 s on 16 vCPUs (Intel Xeon).", "r²SCAN single point in our DFT code, 21 runs (2 to 230 atoms): 3 to 969 s each on 16 vCPUs (AMD EPYC).", "r²SCAN single point in our DFT code, 3 runs (230 atoms): 5,461 to 10,296 s each on 32 vCPUs (AMD EPYC).", "HSE06 single point in our DFT code, 5 runs (230 atoms): 680 to 1,069 s each on 60 vCPUs (Intel Xeon).", "HSE06 single point in our DFT code, 5 runs (230 atoms): 403 to 479 s each on 32 vCPUs (AMD EPYC).", "r²SCAN relaxation in our DFT code, 4 runs (460 atoms): 338 to 728 s each on 32 vCPUs (AMD EPYC).", "r²SCAN single point in our DFT code, 4 runs (460 atoms): 469 to 824 s each on 32 vCPUs (AMD EPYC).", "r²SCAN band edges of a bulk crystal in our DFT code, 2 runs (2 atoms): 5 s each on 16 vCPUs (AMD EPYC).", "HSE06 band edges of a bulk crystal in our DFT code (2 atoms): 7 s on 16 vCPUs (AMD EPYC)."]}